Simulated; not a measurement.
{"material": "amorphous Ti₀.₈Lu₀.₂O₁.₉ on GaN", "family": "amorphous insulators on GaN and silicon carbide", "design": {"channel": "GaN", "host": "Ti", "guest": "Lu", "share": 0.2, "nitrogen": 0}, "what": "one periodic stack of amorphous Ti₀.₈Lu₀.₂O₁.₉ and GaN(0001), with two interfaces", "formula": "Ga120Lu8Ti32H18N120O85", "method": "Quenched from the melt with the learned potential PET-MAD, and partly relaxed in r²SCAN with the channel's inner planes held. The barriers use this stack's line-up, HSE06 edges for the channel, and dielectric-dependent PBE0 edges for the vibrating glass. The channel is two mirrored halves, whose backs are capped with hydrogen and face each other across a gap.", "check_against_measurements": {"summary": "Barriers for holes were compared with 18 photoemission values from three groups, mostly of simple oxides on GaN. A change of insulator within one group's values was 0.63 eV off, against 1.03 eV for predicting no change, but among the metal oxides alone it was hardly better than predicting no change. Barriers for electrons failed the same check (1.6 eV off, no better than no change), and oxynitrides, the interface's own dipole and the other properties are unchecked.", "properties": {"barrier for holes": {"bar": "missed, with an error in a change of 0.63 eV, where 0.5 was allowed and predicting no change gives 1.03", "least_change_taken_as_resolved": "0.65 eV"}}, "failed": {"barrier for electrons": "an error in a change of 1.63 eV, against a bar of 0.50 and 1.60 for predicting no change"}}, "known_limit": "Against 12 measured cases on GaN and SiC, ten of this method's conduction edges were within about 0.8 eV, as often high as low. MgO's was about 3 eV too low, and that of an oxide of Al and Ti 1.5 eV too high. So a change in the barrier for electrons between insulators was no better than predicting none.", "caveats": ["By our own rule, a cell is partly crystallised if its cations' strongest Bragg peak is over half a perfect crystal's. Glassy ones have 0.15 to 0.4 of it, and some lie between.", "The hybrid's gaps of these glasses can miss those of real films by about 2 eV either way. Silica's is 9.9 eV against a measured 8.9 (Afanas'ev and Stesmans, 2000), and MgO's barriers on GaN are 2.3 eV for holes and 0.1 for electrons, against a measured 1.2 and 2.8 (Supardan and colleagues, 2019)."], "against_photoemission": "This very pair wasn't compared. In the check's TiO₂ on GaN, the insulator's conduction edge over the channel's valence edge is 0.53 eV above one group's measured value, and the barrier for holes is 0.34 eV above one group's measured value. This design may miss by another amount.", "quench_ps": 14.1, "partly_crystallised": false, "strongest_bragg_peak_of_the_cations": 0.269, "barriers_ev": {"electrons": 0.944, "holes": 0.503}, "r2scan_gap_at_one_k_point_ev": 2.426, "largest_force_left_ev_angstrom": 0.115, "structure_from_learned_potential": {"lattice_angstrom": [[9.567, 5.524, 0.0], [-9.567, 5.524, 0.0], [0.0, 0.0, 45.823]], "sites_fractional": [["Ga", 0.9998, 0.5048, 0.6127], ["Ga", 0.1666, 0.8373, 0.6124], ["Ga", 0.0005, 0.0067, 0.6115], ["Ga", 0.1654, 0.3381, 0.6122], ["Ga", 0.3319, 0.6693, 0.6116], ["Ga", 0.3323, 0.1736, 0.6119], ["Ga", 0.5007, 0.508, 0.6109], ["Ga", 0.6694, 0.8391, 0.6088], ["Ga", 0.499, 0.0005, 0.6129], ["Ga", 0.6609, 0.335, 0.6144], ["Ga", 0.8333, 0.6714, 0.6121], ["Ga", 0.8324, 0.1695, 0.6096], ["N", 0.1644, 0.6698, 0.5978], ["N", 0.3336, 0.0061, 0.5989], ["N", 0.1663, 0.1726, 0.5977], ["N", 0.332, 0.5031, 0.598], ["N", 0.4989, 0.835, 0.5978], ["N", 0.4998, 0.339, 0.5983], ["N", 0.6685, 0.6703, 0.5968], ["N", 0.836, 0.0051, 0.596], ["N", 0.6628, 0.1702, 0.5989], ["N", 0.8307, 0.501, 0.5998], ["N", 0.0004, 0.8381, 0.599], ["N", 0.9995, 0.3389, 0.5982], ["Ga", 0.1661, 0.6669, 0.5555], ["Ga", 0.3335, 0.0009, 0.556], ["Ga", 0.1668, 0.1676, 0.5554], ["Ga", 0.3331, 0.5002, 0.5555], ["Ga", 0.4995, 0.8335, 0.5553], ["Ga", 0.5004, 0.3339, 0.5558], ["Ga", 0.6671, 0.6667, 0.5549], ["Ga", 0.8343, 0.0007, 0.5544], ["Ga", 0.6654, 0.1672, 0.556], ["Ga", 0.8327, 0.4995, 0.5564], ["Ga", 0.0002, 0.834, 0.5559], ["Ga", 0.0005, 0.3345, 0.5555], ["N", 0.0, 0.5, 0.5417], ["N", 0.1667, 0.8333, 0.5417], ["N", 0.0, 0.0, 0.5417], ["N", 0.1667, 0.3333, 0.5417], ["N", 0.3333, 0.6667, 0.5417], ["N", 0.3333, 0.1667, 0.5417], ["N", 0.5, 0.5, 0.5417], ["N", 0.6667, 0.8333, 0.5417], ["N", 0.5, 0.0, 0.5417], ["N", 0.6667, 0.3333, 0.5417], ["N", 0.8333, 0.6667, 0.5417], ["N", 0.8333, 0.1667, 0.5417], ["Ga", 0.0, 0.5, 0.4989], ["Ga", 0.1667, 0.8333, 0.4989], ["Ga", 0.0, 0.0, 0.4989], ["Ga", 0.1667, 0.3333, 0.4989], ["Ga", 0.3333, 0.6667, 0.4989], ["Ga", 0.3333, 0.1667, 0.4989], ["Ga", 0.5, 0.5, 0.4989], ["Ga", 0.6667, 0.8333, 0.4989], ["Ga", 0.5, 0.0, 0.4989], ["Ga", 0.6667, 0.3333, 0.4989], ["Ga", 0.8333, 0.6667, 0.4989], ["Ga", 0.8333, 0.1667, 0.4989], ["N", 0.1667, 0.6667, 0.485], ["N", 0.3333, 1.0, 0.485], ["N", 0.1667, 0.1667, 0.485], ["N", 0.3333, 0.5, 0.485], ["N", 0.5, 0.8333, 0.485], ["N", 0.5, 0.3333, 0.485], ["N", 0.6667, 0.6667, 0.485], ["N", 0.8333, 1.0, 0.485], ["N", 0.6667, 0.1667, 0.485], ["N", 0.8333, 0.5, 0.485], ["N", 0.0, 0.8333, 0.485], ["N", 1.0, 0.3333, 0.485], ["Ga", 0.1667, 0.6667, 0.4423], ["Ga", 0.3333, 1.0, 0.4423], ["Ga", 0.1667, 0.1667, 0.4423], ["Ga", 0.3333, 0.5, 0.4423], ["Ga", 0.5, 0.8333, 0.4423], ["Ga", 0.5, 0.3333, 0.4423], ["Ga", 0.6667, 0.6667, 0.4423], ["Ga", 0.8333, 1.0, 0.4423], ["Ga", 0.6667, 0.1667, 0.4423], ["Ga", 0.8333, 0.5, 0.4423], ["Ga", 0.0, 0.8333, 0.4423], ["Ga", 1.0, 0.3333, 0.4423], ["N", 0.0, 0.5, 0.4283], ["N", 0.1667, 0.8333, 0.4283], ["N", 0.0, 0.0, 0.4283], ["N", 0.1667, 0.3333, 0.4283], ["N", 0.3333, 0.6667, 0.4283], ["N", 0.3333, 0.1667, 0.4283], ["N", 0.5, 0.5, 0.4283], ["N", 0.6667, 0.8333, 0.4283], ["N", 0.5, 0.0, 0.4283], ["N", 0.6667, 0.3333, 0.4283], ["N", 0.8333, 0.6667, 0.4283], ["N", 0.8333, 0.1667, 0.4283], ["Ga", 0.0, 0.5, 0.3856], ["Ga", 0.1667, 0.8333, 0.3856], ["Ga", 0.0, 0.0, 0.3856], ["Ga", 0.1667, 0.3333, 0.3856], ["Ga", 0.3333, 0.6667, 0.3856], ["Ga", 0.3333, 0.1667, 0.3856], ["Ga", 0.5, 0.5, 0.3856], ["Ga", 0.6667, 0.8333, 0.3856], ["Ga", 0.5, 0.0, 0.3856], ["Ga", 0.6667, 0.3333, 0.3856], ["Ga", 0.8333, 0.6667, 0.3856], ["Ga", 0.8333, 0.1667, 0.3856], ["N", 0.1667, 0.6667, 0.3716], ["N", 0.3333, 1.0, 0.3716], ["N", 0.1667, 0.1667, 0.3716], ["N", 0.3333, 0.5, 0.3716], ["N", 0.5, 0.8333, 0.3716], ["N", 0.5, 0.3333, 0.3716], ["N", 0.6667, 0.6667, 0.3716], ["N", 0.8333, 1.0, 0.3716], ["N", 0.6667, 0.1667, 0.3716], ["N", 0.8333, 0.5, 0.3716], ["N", 0.0, 0.8333, 0.3716], ["N", 1.0, 0.3333, 0.3716], ["H", 0.3333, 1.0, 0.3494], ["H", 0.1667, 0.1667, 0.3494], ["H", 0.3333, 0.5, 0.3494], ["H", 0.5, 0.8333, 0.3494], ["H", 0.6667, 0.6667, 0.3494], ["H", 0.6667, 0.1667, 0.3494], ["H", 0.8333, 0.5, 0.3494], ["H", 0.0, 0.8333, 0.3494], ["H", 1.0, 0.3333, 0.3494], ["Ga", 0.9992, 0.4977, 0.9992], ["Ga", 0.1646, 0.8247, 0.9988], ["Ga", 0.9965, 0.9936, 0.9997], ["Ga", 0.1646, 0.3317, 0.0016], ["Ga", 0.3313, 0.6626, 0.9995], ["Ga", 0.332, 0.1637, 0.0077], ["Ga", 0.4975, 0.5004, 0.0027], ["Ga", 0.6677, 0.8286, 0.998], ["Ga", 0.4984, 0.9998, 0.9981], ["Ga", 0.6683, 0.3319, 0.0014], ["Ga", 0.8313, 0.6628, 0.9994], ["Ga", 0.8355, 0.1617, 0.0008], ["N", 0.1659, 0.6618, 0.0144], ["N", 0.3297, 0.9946, 0.0138], ["N", 0.1633, 0.162, 0.0142], ["N", 0.3298, 0.4977, 0.0155], ["N", 0.5, 0.8325, 0.0116], ["N", 0.499, 0.331, 0.0149], ["N", 0.6662, 0.6644, 0.0148], ["N", 0.832, 0.9946, 0.0143], ["N", 0.6663, 0.162, 0.0135], ["N", 0.8353, 0.4998, 0.0144], ["N", 0.0012, 0.8301, 0.0131], ["N", 0.9988, 0.3321, 0.0144], ["Ga", 0.1664, 0.6654, 0.0565], ["Ga", 0.3328, 0.9969, 0.0572], ["Ga", 0.1643, 0.1659, 0.0576], ["Ga", 0.3327, 0.5004, 0.0573], ["Ga", 0.5005, 0.8331, 0.0555], ["Ga", 0.5016, 0.3347, 0.0579], ["Ga", 0.6677, 0.6676, 0.0568], ["Ga", 0.8327, 0.9989, 0.0566], ["Ga", 0.6667, 0.1656, 0.0563], ["Ga", 0.8347, 0.501, 0.0566], ["Ga", 0.0003, 0.8326, 0.056], ["Ga", 0.9995, 0.3339, 0.0568], ["N", 0.0, 0.5, 0.0706], ["N", 0.1667, 0.8333, 0.0706], ["N", 0.0, 0.0, 0.0706], ["N", 0.1667, 0.3333, 0.0706], ["N", 0.3333, 0.6667, 0.0706], ["N", 0.3333, 0.1667, 0.0706], ["N", 0.5, 0.5, 0.0706], ["N", 0.6667, 0.8333, 0.0706], ["N", 0.5, 0.0, 0.0706], ["N", 0.6667, 0.3333, 0.0706], ["N", 0.8333, 0.6667, 0.0706], ["N", 0.8333, 0.1667, 0.0706], ["Ga", 0.0, 0.5, 0.1134], ["Ga", 0.1667, 0.8333, 0.1134], ["Ga", 0.0, 0.0, 0.1134], ["Ga", 0.1667, 0.3333, 0.1134], ["Ga", 0.3333, 0.6667, 0.1134], ["Ga", 0.3333, 0.1667, 0.1134], ["Ga", 0.5, 0.5, 0.1134], ["Ga", 0.6667, 0.8333, 0.1134], ["Ga", 0.5, 0.0, 0.1134], ["Ga", 0.6667, 0.3333, 0.1134], ["Ga", 0.8333, 0.6667, 0.1134], ["Ga", 0.8333, 0.1667, 0.1134], ["N", 0.1667, 0.6667, 0.1273], ["N", 0.3333, 1.0, 0.1273], ["N", 0.1667, 0.1667, 0.1273], ["N", 0.3333, 0.5, 0.1273], ["N", 0.5, 0.8333, 0.1273], ["N", 0.5, 0.3333, 0.1273], ["N", 0.6667, 0.6667, 0.1273], ["N", 0.8333, 1.0, 0.1273], ["N", 0.6667, 0.1667, 0.1273], ["N", 0.8333, 0.5, 0.1273], ["N", 0.0, 0.8333, 0.1273], ["N", 1.0, 0.3333, 0.1273], ["Ga", 0.1667, 0.6667, 0.17], ["Ga", 0.3333, 1.0, 0.17], ["Ga", 0.1667, 0.1667, 0.17], ["Ga", 0.3333, 0.5, 0.17], ["Ga", 0.5, 0.8333, 0.17], ["Ga", 0.5, 0.3333, 0.17], ["Ga", 0.6667, 0.6667, 0.17], ["Ga", 0.8333, 1.0, 0.17], ["Ga", 0.6667, 0.1667, 0.17], ["Ga", 0.8333, 0.5, 0.17], ["Ga", 0.0, 0.8333, 0.17], ["Ga", 1.0, 0.3333, 0.17], ["N", 0.0, 0.5, 0.184], ["N", 0.1667, 0.8333, 0.184], ["N", 0.0, 0.0, 0.184], ["N", 0.1667, 0.3333, 0.184], ["N", 0.3333, 0.6667, 0.184], ["N", 0.3333, 0.1667, 0.184], ["N", 0.5, 0.5, 0.184], ["N", 0.6667, 0.8333, 0.184], ["N", 0.5, 0.0, 0.184], ["N", 0.6667, 0.3333, 0.184], ["N", 0.8333, 0.6667, 0.184], ["N", 0.8333, 0.1667, 0.184], ["Ga", 0.0, 0.5, 0.2267], ["Ga", 0.1667, 0.8333, 0.2267], ["Ga", 0.0, 0.0, 0.2267], ["Ga", 0.1667, 0.3333, 0.2267], ["Ga", 0.3333, 0.6667, 0.2267], ["Ga", 0.3333, 0.1667, 0.2267], ["Ga", 0.5, 0.5, 0.2267], ["Ga", 0.6667, 0.8333, 0.2267], ["Ga", 0.5, 0.0, 0.2267], ["Ga", 0.6667, 0.3333, 0.2267], ["Ga", 0.8333, 0.6667, 0.2267], ["Ga", 0.8333, 0.1667, 0.2267], ["N", 0.1667, 0.6667, 0.2407], ["N", 0.3333, 1.0, 0.2407], ["N", 0.1667, 0.1667, 0.2407], ["N", 0.3333, 0.5, 0.2407], ["N", 0.5, 0.8333, 0.2407], ["N", 0.5, 0.3333, 0.2407], ["N", 0.6667, 0.6667, 0.2407], ["N", 0.8333, 1.0, 0.2407], ["N", 0.6667, 0.1667, 0.2407], ["N", 0.8333, 0.5, 0.2407], ["N", 0.0, 0.8333, 0.2407], ["N", 1.0, 0.3333, 0.2407], ["H", 0.3333, 1.0, 0.2629], ["H", 0.1667, 0.1667, 0.2629], ["H", 0.3333, 0.5, 0.2629], ["H", 0.5, 0.8333, 0.2629], ["H", 0.6667, 0.6667, 0.2629], ["H", 0.6667, 0.1667, 0.2629], ["H", 0.8333, 0.5, 0.2629], ["H", 0.0, 0.8333, 0.2629], ["H", 1.0, 0.3333, 0.2629], ["O", 0.1817, 0.8364, 0.6523], ["Ti", 0.1515, 0.5012, 0.6731], ["O", 0.6506, 0.278, 0.7742], ["O", 0.4343, 0.7762, 0.7503], ["O", 0.1724, 0.3177, 0.9614], ["O", 0.3546, 0.1267, 0.7534], ["Lu", 0.8393, 0.5124, 0.6849], ["O", 0.1751, 0.7853, 0.9601], ["O", 0.3018, 0.6116, 0.8553], ["O", 0.934, 0.2447, 0.9096], ["Lu", 0.8068, 0.3083, 0.9346], ["Ti", 0.7266, 0.0216, 0.8904], ["O", 0.4748, 0.4966, 0.9634], ["O", 0.1454, 0.2139, 0.9102], ["O", 0.2639, 0.038, 0.9078], ["Ti", 0.3001, 0.8966, 0.8154], ["Ti", 0.8319, 0.0141, 0.6705], ["O", 0.4836, 0.9724, 0.6528], ["Lu", 0.6136, 0.4648, 0.9337], ["O", 0.674, 0.0131, 0.794], ["Ti", 0.3265, 0.2378, 0.9009], ["O", 0.3085, 0.6638, 0.6516], ["O", 0.2611, 0.3864, 0.8065], ["O", 0.7066, 0.8468, 0.648], ["O", 0.4705, 0.8806, 0.8319], ["O", 0.1614, 0.3532, 0.6531], ["O", 0.0047, 0.5077, 0.6543], ["O", 0.2098, 0.8228, 0.7446], ["O", 0.0596, 0.4337, 0.8077], ["O", 0.7894, 0.3192, 0.7063], ["Ti", 0.0061, 0.7338, 0.7511], ["O", 0.4674, 0.6455, 0.8052], ["O", 0.6347, 0.332, 0.6552], ["O", 0.9698, 0.1626, 0.8037], ["O", 0.8273, 0.6698, 0.653], ["O", 0.2457, 0.8449, 0.8544], ["O", 0.7262, 0.663, 0.9087], ["Ti", 0.8222, 0.9877, 0.7874], ["O", 0.3568, 0.2624, 0.8629], ["Ti", 0.4967, 0.8161, 0.7911], ["Ti", 0.3114, 0.4687, 0.9416], ["O", 0.9896, 0.1384, 0.6989], ["O", 0.8035, 0.1009, 0.8563], ["O", 0.309, 0.6278, 0.9593], ["Lu", 0.6026, 0.5727, 0.7822], ["O", 0.0118, 0.0429, 0.6516], ["Ti", 0.9284, 0.2695, 0.8359], ["O", 0.2845, 0.7154, 0.798], ["O", 0.4446, 0.1278, 0.8222], ["O", 0.6709, 0.8041, 0.7732], ["Ti", 0.8975, 0.2466, 0.7187], ["Ti", 0.388, 0.9897, 0.7431], ["O", 0.6475, 0.5284, 0.6949], ["Ti", 0.1222, 0.3366, 0.7781], ["Ti", 0.6026, 0.1503, 0.7998], ["Ti", 0.0553, 0.0765, 0.8343], ["O", 0.6759, 0.3465, 0.9625], ["O", 0.9848, 0.8297, 0.9088], ["Ti", 0.3599, 0.2735, 0.7334], ["O", 0.4367, 0.9695, 0.7834], ["Lu", 0.5886, 0.1374, 0.6893], ["O", 0.3265, 0.2133, 0.6514], ["O", 0.5363, 0.4192, 0.8143], ["Ti", 0.4906, 0.3713, 0.6763], ["Ti", 0.2299, 0.6574, 0.7436], ["O", 0.2249, 0.4967, 0.7582], ["Ti", 0.0904, 0.3494, 0.888], ["Ti", 0.6866, 0.6835, 0.6717], ["Ti", 0.3866, 0.2618, 0.824], ["Ti", 0.4519, 0.0494, 0.9221], ["Ti", 0.2736, 0.5581, 0.8173], ["O", 0.0794, 0.6758, 0.9036], ["O", 0.9901, 0.9948, 0.9591], ["O", 0.7352, 0.8211, 0.6995], ["O", 0.4051, 0.4262, 0.9126], ["O", 0.0028, 0.496, 0.9578], ["O", 0.9908, 0.4004, 0.8647], ["O", 0.9284, 0.669, 0.7173], ["O", 0.8639, 0.0418, 0.748], ["O", 0.5207, 0.5381, 0.6511], ["O", 0.2359, 0.6632, 0.702], ["Lu", 0.8737, 0.4273, 0.7823], ["O", 0.8688, 0.1735, 0.9612], ["O", 0.7847, 0.4556, 0.9093], ["O", 0.5735, 0.0549, 0.7344], ["O", 0.5746, 0.8569, 0.8825], ["O", 0.0565, 0.3969, 0.7037], ["O", 0.4817, 0.2409, 0.9193], ["O", 0.1636, 0.2211, 0.752], ["O", 0.8872, 0.913, 0.8164], ["O", 0.8174, 0.1401, 0.6488], ["O", 0.0824, 0.2363, 0.8551], ["O", 0.8471, 0.9832, 0.9134], ["Ti", 0.1514, 0.6421, 0.9378], ["O", 0.2004, 0.1283, 0.8119], ["Ti", 0.9856, 0.133, 0.9362], ["O", 0.471, 0.4275, 0.7516], ["Ti", 0.3153, 0.8305, 0.672], ["O", 0.0028, 0.9053, 0.7536], ["O", 0.6402, 0.1108, 0.91], ["O", 0.1795, 0.0842, 0.7054], ["O", 0.4707, 0.0231, 0.9594], ["O", 0.3697, 0.9592, 0.7011], ["Ti", 0.8193, 0.8071, 0.9358], ["Lu", 0.947, 0.7611, 0.8218], ["Lu", 0.6476, 0.9015, 0.7313], ["O", 0.489, 0.257, 0.7053], ["O", 0.8438, 0.6255, 0.7828], ["O", 0.7398, 0.0636, 0.6986], ["O", 0.8831, 0.6297, 0.8573], ["O", 0.8189, 0.6663, 0.9598], ["O", 0.1979, 0.4994, 0.9135], ["O", 0.0749, 0.9455, 0.857], ["Ti", 0.1709, 0.1884, 0.6754], ["O", 0.3266, 0.351, 0.696], ["O", 0.3584, 0.8727, 0.9035], ["Ti", 0.3965, 0.8, 0.8674], ["O", 0.6938, 0.8221, 0.9588], ["Ti", 0.8802, 0.6326, 0.8953], ["Ti", 0.0419, 0.0574, 0.7333], ["Ti", 0.1491, 0.8789, 0.8886], ["O", 0.9371, 0.3013, 0.7566], ["O", 0.1351, 0.8394, 0.7999], ["O", 0.7785, 0.2739, 0.819], ["O", 0.0444, 0.584, 0.7573]]}, "structure_after_r2scan": {"lattice_angstrom": [[9.567, 5.524, 0.0], [-9.567, 5.524, 0.0], [0.0, 0.0, 45.823]], "sites_fractional": [["Ga", 0.0021, 0.5037, 0.6128], ["Ga", 0.1687, 0.8361, 0.6127], ["Ga", 0.0025, 0.006, 0.6117], ["Ga", 0.1676, 0.3373, 0.6126], ["Ga", 0.3337, 0.6685, 0.6115], ["Ga", 0.3341, 0.1729, 0.6121], ["Ga", 0.5023, 0.5069, 0.6112], ["Ga", 0.6713, 0.8377, 0.6093], ["Ga", 0.5005, 0.9991, 0.6132], ["Ga", 0.6626, 0.3334, 0.6144], ["Ga", 0.8352, 0.67, 0.612], ["Ga", 0.834, 0.1679, 0.6102], ["N", 0.1663, 0.6691, 0.5978], ["N", 0.3354, 0.0052, 0.5991], ["N", 0.1683, 0.1721, 0.5978], ["N", 0.3338, 0.5023, 0.5981], ["N", 0.5012, 0.8344, 0.5979], ["N", 0.5016, 0.3383, 0.5984], ["N", 0.6703, 0.6693, 0.5969], ["N", 0.8376, 0.004, 0.5962], ["N", 0.6647, 0.1687, 0.5991], ["N", 0.8326, 0.4998, 0.5998], ["N", 0.0024, 0.8374, 0.5991], ["N", 0.0013, 0.3374, 0.5984], ["Ga", 0.1663, 0.6669, 0.5557], ["Ga", 0.3337, 0.0008, 0.5562], ["Ga", 0.167, 0.1677, 0.5556], ["Ga", 0.3333, 0.5001, 0.5556], ["Ga", 0.4998, 0.8336, 0.5555], ["Ga", 0.5006, 0.3339, 0.5559], ["Ga", 0.6672, 0.6667, 0.555], ["Ga", 0.8344, 0.0006, 0.5547], ["Ga", 0.6657, 0.167, 0.5562], ["Ga", 0.833, 0.4993, 0.5564], ["Ga", 0.0005, 0.834, 0.556], ["Ga", 0.0007, 0.3343, 0.5558], ["N", 0.0, 0.5, 0.5417], ["N", 0.1667, 0.8333, 0.5417], ["N", 0.0, 0.0, 0.5417], ["N", 0.1667, 0.3333, 0.5417], ["N", 0.3333, 0.6667, 0.5417], ["N", 0.3333, 0.1667, 0.5417], ["N", 0.5, 0.5, 0.5417], ["N", 0.6667, 0.8333, 0.5417], ["N", 0.5, 0.0, 0.5417], ["N", 0.6667, 0.3333, 0.5417], ["N", 0.8333, 0.6667, 0.5417], ["N", 0.8333, 0.1667, 0.5417], ["Ga", 0.0, 0.5, 0.4989], ["Ga", 0.1667, 0.8333, 0.4989], ["Ga", 0.0, 0.0, 0.4989], ["Ga", 0.1667, 0.3333, 0.4989], ["Ga", 0.3333, 0.6667, 0.4989], ["Ga", 0.3333, 0.1667, 0.4989], ["Ga", 0.5, 0.5, 0.4989], ["Ga", 0.6667, 0.8333, 0.4989], ["Ga", 0.5, 0.0, 0.4989], ["Ga", 0.6667, 0.3333, 0.4989], ["Ga", 0.8333, 0.6667, 0.4989], ["Ga", 0.8333, 0.1667, 0.4989], ["N", 0.1667, 0.6667, 0.485], ["N", 0.3333, 1.0, 0.485], ["N", 0.1667, 0.1667, 0.485], ["N", 0.3333, 0.5, 0.485], ["N", 0.5, 0.8333, 0.485], ["N", 0.5, 0.3333, 0.485], ["N", 0.6667, 0.6667, 0.485], ["N", 0.8333, 1.0, 0.485], ["N", 0.6667, 0.1667, 0.485], ["N", 0.8333, 0.5, 0.485], ["N", 0.0, 0.8333, 0.485], ["N", 1.0, 0.3333, 0.485], ["Ga", 0.1667, 0.6667, 0.4423], ["Ga", 0.3333, 1.0, 0.4423], ["Ga", 0.1667, 0.1667, 0.4423], ["Ga", 0.3333, 0.5, 0.4423], ["Ga", 0.5, 0.8333, 0.4423], ["Ga", 0.5, 0.3333, 0.4423], ["Ga", 0.6667, 0.6667, 0.4423], ["Ga", 0.8333, 1.0, 0.4423], ["Ga", 0.6667, 0.1667, 0.4423], ["Ga", 0.8333, 0.5, 0.4423], ["Ga", 0.0, 0.8333, 0.4423], ["Ga", 1.0, 0.3333, 0.4423], ["N", 0.0, 0.5, 0.4283], ["N", 0.1667, 0.8333, 0.4283], ["N", 0.0, 0.0, 0.4283], ["N", 0.1667, 0.3333, 0.4283], ["N", 0.3333, 0.6667, 0.4283], ["N", 0.3333, 0.1667, 0.4283], ["N", 0.5, 0.5, 0.4283], ["N", 0.6667, 0.8333, 0.4283], ["N", 0.5, 0.0, 0.4283], ["N", 0.6667, 0.3333, 0.4283], ["N", 0.8333, 0.6667, 0.4283], ["N", 0.8333, 0.1667, 0.4283], ["Ga", 0.0, 0.5, 0.3856], ["Ga", 0.1667, 0.8333, 0.3856], ["Ga", 0.0, 0.0, 0.3856], ["Ga", 0.1667, 0.3333, 0.3856], ["Ga", 0.3333, 0.6667, 0.3856], ["Ga", 0.3333, 0.1667, 0.3856], ["Ga", 0.5, 0.5, 0.3856], ["Ga", 0.6667, 0.8333, 0.3856], ["Ga", 0.5, 0.0, 0.3856], ["Ga", 0.6667, 0.3333, 0.3856], ["Ga", 0.8333, 0.6667, 0.3856], ["Ga", 0.8333, 0.1667, 0.3856], ["N", 0.1667, 0.6667, 0.3716], ["N", 0.3333, 1.0, 0.3716], ["N", 0.1667, 0.1667, 0.3716], ["N", 0.3333, 0.5, 0.3716], ["N", 0.5, 0.8333, 0.3716], ["N", 0.5, 0.3333, 0.3716], ["N", 0.6667, 0.6667, 0.3716], ["N", 0.8333, 1.0, 0.3716], ["N", 0.6667, 0.1667, 0.3716], ["N", 0.8333, 0.5, 0.3716], ["N", 0.0, 0.8333, 0.3716], ["N", 1.0, 0.3333, 0.3716], ["H", 0.3333, 1.0, 0.3494], ["H", 0.1667, 0.1667, 0.3494], ["H", 0.3333, 0.5, 0.3494], ["H", 0.5, 0.8333, 0.3494], ["H", 0.6667, 0.6667, 0.3494], ["H", 0.6667, 0.1667, 0.3494], ["H", 0.8333, 0.5, 0.3494], ["H", 0.0, 0.8333, 0.3494], ["H", 1.0, 0.3333, 0.3494], ["Ga", 0.9993, 0.4978, 0.9986], ["Ga", 0.1642, 0.8247, 0.9985], ["Ga", 0.9961, 0.9938, 0.9996], ["Ga", 0.1647, 0.3318, 0.0014], ["Ga", 0.331, 0.6625, 0.9994], ["Ga", 0.3321, 0.1637, 0.0071], ["Ga", 0.4974, 0.5008, 0.0025], ["Ga", 0.6675, 0.829, 0.9981], ["Ga", 0.4982, 0.9999, 0.9984], ["Ga", 0.6679, 0.3317, 0.001], ["Ga", 0.8303, 0.6626, 0.9993], ["Ga", 0.8354, 0.1617, 0.0005], ["N", 0.1655, 0.6617, 0.0142], ["N", 0.3292, 0.9944, 0.0139], ["N", 0.1635, 0.1624, 0.0142], ["N", 0.3297, 0.4979, 0.0155], ["N", 0.4995, 0.8324, 0.0118], ["N", 0.4991, 0.3313, 0.0148], ["N", 0.6659, 0.6646, 0.0149], ["N", 0.832, 0.9948, 0.0144], ["N", 0.6665, 0.1623, 0.0136], ["N", 0.8354, 0.4996, 0.0141], ["N", 0.0008, 0.83, 0.013], ["N", 0.9989, 0.3325, 0.0143], ["Ga", 0.1662, 0.6653, 0.0563], ["Ga", 0.3326, 0.9969, 0.057], ["Ga", 0.1644, 0.166, 0.0574], ["Ga", 0.3326, 0.5004, 0.0572], ["Ga", 0.5004, 0.833, 0.0554], ["Ga", 0.5016, 0.3348, 0.0576], ["Ga", 0.6676, 0.6676, 0.0567], ["Ga", 0.8326, 0.999, 0.0565], ["Ga", 0.6668, 0.1657, 0.0562], ["Ga", 0.8348, 0.5011, 0.0563], ["Ga", 0.0002, 0.8326, 0.0558], ["Ga", 0.9995, 0.3341, 0.0565], ["N", 0.0, 0.5, 0.0706], ["N", 0.1667, 0.8333, 0.0706], ["N", 0.0, 0.0, 0.0706], ["N", 0.1667, 0.3333, 0.0706], ["N", 0.3333, 0.6667, 0.0706], ["N", 0.3333, 0.1667, 0.0706], ["N", 0.5, 0.5, 0.0706], ["N", 0.6667, 0.8333, 0.0706], ["N", 0.5, 0.0, 0.0706], ["N", 0.6667, 0.3333, 0.0706], ["N", 0.8333, 0.6667, 0.0706], ["N", 0.8333, 0.1667, 0.0706], ["Ga", 0.0, 0.5, 0.1134], ["Ga", 0.1667, 0.8333, 0.1134], ["Ga", 0.0, 0.0, 0.1134], ["Ga", 0.1667, 0.3333, 0.1134], ["Ga", 0.3333, 0.6667, 0.1134], ["Ga", 0.3333, 0.1667, 0.1134], ["Ga", 0.5, 0.5, 0.1134], ["Ga", 0.6667, 0.8333, 0.1134], ["Ga", 0.5, 0.0, 0.1134], ["Ga", 0.6667, 0.3333, 0.1134], ["Ga", 0.8333, 0.6667, 0.1134], ["Ga", 0.8333, 0.1667, 0.1134], ["N", 0.1667, 0.6667, 0.1273], ["N", 0.3333, 1.0, 0.1273], ["N", 0.1667, 0.1667, 0.1273], ["N", 0.3333, 0.5, 0.1273], ["N", 0.5, 0.8333, 0.1273], ["N", 0.5, 0.3333, 0.1273], ["N", 0.6667, 0.6667, 0.1273], ["N", 0.8333, 1.0, 0.1273], ["N", 0.6667, 0.1667, 0.1273], ["N", 0.8333, 0.5, 0.1273], ["N", 0.0, 0.8333, 0.1273], ["N", 1.0, 0.3333, 0.1273], ["Ga", 0.1667, 0.6667, 0.17], ["Ga", 0.3333, 1.0, 0.17], ["Ga", 0.1667, 0.1667, 0.17], ["Ga", 0.3333, 0.5, 0.17], ["Ga", 0.5, 0.8333, 0.17], ["Ga", 0.5, 0.3333, 0.17], ["Ga", 0.6667, 0.6667, 0.17], ["Ga", 0.8333, 1.0, 0.17], ["Ga", 0.6667, 0.1667, 0.17], ["Ga", 0.8333, 0.5, 0.17], ["Ga", 0.0, 0.8333, 0.17], ["Ga", 1.0, 0.3333, 0.17], ["N", 0.0, 0.5, 0.184], ["N", 0.1667, 0.8333, 0.184], ["N", 0.0, 0.0, 0.184], ["N", 0.1667, 0.3333, 0.184], ["N", 0.3333, 0.6667, 0.184], ["N", 0.3333, 0.1667, 0.184], ["N", 0.5, 0.5, 0.184], ["N", 0.6667, 0.8333, 0.184], ["N", 0.5, 0.0, 0.184], ["N", 0.6667, 0.3333, 0.184], ["N", 0.8333, 0.6667, 0.184], ["N", 0.8333, 0.1667, 0.184], ["Ga", 0.0, 0.5, 0.2267], ["Ga", 0.1667, 0.8333, 0.2267], ["Ga", 0.0, 0.0, 0.2267], ["Ga", 0.1667, 0.3333, 0.2267], ["Ga", 0.3333, 0.6667, 0.2267], ["Ga", 0.3333, 0.1667, 0.2267], ["Ga", 0.5, 0.5, 0.2267], ["Ga", 0.6667, 0.8333, 0.2267], ["Ga", 0.5, 0.0, 0.2267], ["Ga", 0.6667, 0.3333, 0.2267], ["Ga", 0.8333, 0.6667, 0.2267], ["Ga", 0.8333, 0.1667, 0.2267], ["N", 0.1667, 0.6667, 0.2407], ["N", 0.3333, 1.0, 0.2407], ["N", 0.1667, 0.1667, 0.2407], ["N", 0.3333, 0.5, 0.2407], ["N", 0.5, 0.8333, 0.2407], ["N", 0.5, 0.3333, 0.2407], ["N", 0.6667, 0.6667, 0.2407], ["N", 0.8333, 1.0, 0.2407], ["N", 0.6667, 0.1667, 0.2407], ["N", 0.8333, 0.5, 0.2407], ["N", 0.0, 0.8333, 0.2407], ["N", 1.0, 0.3333, 0.2407], ["H", 0.3333, 1.0, 0.2629], ["H", 0.1667, 0.1667, 0.2629], ["H", 0.3333, 0.5, 0.2629], ["H", 0.5, 0.8333, 0.2629], ["H", 0.6667, 0.6667, 0.2629], ["H", 0.6667, 0.1667, 0.2629], ["H", 0.8333, 0.5, 0.2629], ["H", 0.0, 0.8333, 0.2629], ["H", 1.0, 0.3333, 0.2629], ["O", 0.185, 0.8336, 0.6526], ["Ti", 0.1584, 0.5029, 0.6732], ["O", 0.6583, 0.2747, 0.7728], ["O", 0.4422, 0.7724, 0.7499], ["O", 0.1712, 0.3196, 0.9613], ["O", 0.359, 0.1186, 0.7533], ["Lu", 0.8395, 0.5038, 0.6836], ["O", 0.1723, 0.7852, 0.9598], ["O", 0.2979, 0.6085, 0.8549], ["O", 0.9394, 0.2489, 0.9097], ["Lu", 0.8043, 0.3046, 0.9341], ["Ti", 0.7225, 0.0158, 0.8899], ["O", 0.4733, 0.4946, 0.9633], ["O", 0.1441, 0.2075, 0.9104], ["O", 0.2634, 0.0318, 0.9083], ["Ti", 0.317, 0.9322, 0.8191], ["Ti", 0.8367, 0.0115, 0.6705], ["O", 0.4869, 0.9702, 0.6531], ["Lu", 0.6082, 0.4587, 0.933], ["O", 0.6693, 0.0024, 0.7942], ["Ti", 0.3262, 0.2333, 0.9005], ["O", 0.3132, 0.6632, 0.6514], ["O", 0.2713, 0.373, 0.8067], ["O", 0.7104, 0.8443, 0.6483], ["O", 0.4541, 0.8727, 0.8314], ["O", 0.1672, 0.3537, 0.6534], ["O", 0.009, 0.5058, 0.6542], ["O", 0.2129, 0.8106, 0.7453], ["O", 0.0658, 0.4207, 0.8071], ["O", 0.7924, 0.3143, 0.7061], ["Ti", 0.0099, 0.7208, 0.7499], ["O", 0.4755, 0.6407, 0.807], ["O", 0.6381, 0.3281, 0.6552], ["O", 0.9695, 0.1529, 0.8042], ["O", 0.8302, 0.665, 0.6527], ["O", 0.2582, 0.8611, 0.858], ["O", 0.7195, 0.6582, 0.9087], ["Ti", 0.8202, 0.9779, 0.7883], ["O", 0.355, 0.2624, 0.8621], ["Ti", 0.4928, 0.8058, 0.791], ["Ti", 0.3104, 0.4685, 0.9415], ["O", 0.9954, 0.1356, 0.6995], ["O", 0.8066, 0.0984, 0.8565], ["O", 0.3076, 0.6271, 0.9595], ["Lu", 0.6115, 0.5705, 0.7823], ["O", 0.0151, 0.0416, 0.6516], ["Ti", 0.9315, 0.2648, 0.8357], ["O", 0.285, 0.6872, 0.7938], ["O", 0.4489, 0.1375, 0.8207], ["O", 0.6719, 0.7958, 0.7735], ["Ti", 0.9049, 0.2457, 0.7179], ["Ti", 0.39, 0.9791, 0.7438], ["O", 0.6512, 0.5235, 0.6947], ["Ti", 0.1256, 0.3251, 0.7773], ["Ti", 0.6047, 0.1474, 0.7988], ["Ti", 0.0542, 0.0714, 0.8342], ["O", 0.673, 0.3429, 0.9622], ["O", 0.9768, 0.8259, 0.9106], ["Ti", 0.3669, 0.2668, 0.7336], ["O", 0.434, 0.9612, 0.7846], ["Lu", 0.5913, 0.1313, 0.6898], ["O", 0.3299, 0.2126, 0.6515], ["O", 0.5446, 0.4227, 0.8155], ["Ti", 0.492, 0.3666, 0.6762], ["Ti", 0.2372, 0.648, 0.7449], ["O", 0.2285, 0.4795, 0.7568], ["Ti", 0.0933, 0.3497, 0.8876], ["Ti", 0.6907, 0.6791, 0.6719], ["Ti", 0.3819, 0.2763, 0.8231], ["Ti", 0.45, 0.0403, 0.9223], ["Ti", 0.2806, 0.5501, 0.8169], ["O", 0.0772, 0.6766, 0.9033], ["O", 0.9894, 0.9962, 0.9594], ["O", 0.7425, 0.8168, 0.6998], ["O", 0.4013, 0.4205, 0.9125], ["O", 0.0031, 0.4967, 0.9573], ["O", 0.9951, 0.3997, 0.8638], ["O", 0.9333, 0.6585, 0.7161], ["O", 0.869, 0.0272, 0.7493], ["O", 0.524, 0.5341, 0.6513], ["O", 0.2452, 0.6604, 0.7023], ["Lu", 0.8793, 0.4184, 0.7818], ["O", 0.8661, 0.1725, 0.9611], ["O", 0.782, 0.4528, 0.909], ["O", 0.5755, 0.0462, 0.7349], ["O", 0.5738, 0.8531, 0.8801], ["O", 0.0622, 0.3961, 0.7036], ["O", 0.4817, 0.2367, 0.9177], ["O", 0.1684, 0.2085, 0.7527], ["O", 0.8893, 0.9037, 0.8161], ["O", 0.8221, 0.1394, 0.6494], ["O", 0.0833, 0.2321, 0.8552], ["O", 0.8432, 0.9815, 0.9135], ["Ti", 0.1524, 0.6442, 0.9373], ["O", 0.1993, 0.1114, 0.8131], ["Ti", 0.9833, 0.1306, 0.9358], ["O", 0.4771, 0.4204, 0.7525], ["Ti", 0.3187, 0.8281, 0.6725], ["O", 0.0144, 0.895, 0.7529], ["O", 0.6401, 0.1068, 0.9099], ["O", 0.1827, 0.0781, 0.705], ["O", 0.4694, 0.024, 0.9599], ["O", 0.3706, 0.9549, 0.7016], ["Ti", 0.8126, 0.8012, 0.9358], ["Lu", 0.9558, 0.7567, 0.8212], ["Lu", 0.6551, 0.8961, 0.7318], ["O", 0.494, 0.2535, 0.7053], ["O", 0.8529, 0.6185, 0.7825], ["O", 0.747, 0.0605, 0.6993], ["O", 0.8825, 0.6306, 0.8575], ["O", 0.8143, 0.6629, 0.9598], ["O", 0.2001, 0.5008, 0.9132], ["O", 0.0676, 0.9384, 0.8582], ["Ti", 0.1734, 0.1861, 0.6762], ["O", 0.3301, 0.3456, 0.6968], ["O", 0.3664, 0.8606, 0.9069], ["Ti", 0.3897, 0.7935, 0.8682], ["O", 0.69, 0.8216, 0.959], ["Ti", 0.8758, 0.6297, 0.8955], ["Ti", 0.0458, 0.0466, 0.7335], ["Ti", 0.1388, 0.8778, 0.889], ["O", 0.9424, 0.2894, 0.7564], ["O", 0.1515, 0.8378, 0.8028], ["O", 0.7804, 0.2667, 0.8182], ["O", 0.0484, 0.5713, 0.7564]]}, "definitions": "The barrier for holes is the channel's valence edge less the insulator's, and that for electrons is the insulator's conduction edge less the channel's. By our own rule, the glass's valence edge passes over one filled level for every 20 anions, which in oxides usually puts it 0.2 to 0.7 eV under the highest, and with nitrogen can put it further. Its conduction edge passes over up to as many empty levels that are spread over fewer than ten atoms.", "run_times": ["r²SCAN and HSE06 on the channel's crystal (4 atoms): 11 s on 16 vCPUs (Intel Xeon).", "melt, quench and vibrations of the glass with PET-MAD, 6 runs (116 atoms): 1,855 to 2,951 s each on 4 vCPUs (AMD EPYC).", "r²SCAN relaxation of the glass in the DFT code, 6 runs (116 atoms): 301 to 1,488 s each on 16 vCPUs (Intel Xeon).", "levels of the glass in the DFT code, once with HSE06 and twice with dielectric-dependent PBE0, 6 runs (116 atoms): 698 to 1,049 s each on 16 vCPUs (Intel Xeon).", "melt and quench of the insulator on the channel with PET-MAD, 10 runs (293 atoms): 819 to 1,983 s each on 16 vCPUs (AMD EPYC, Intel Xeon).", "r²SCAN relaxation of the stack in the DFT code, 10 runs (383 atoms): 527 to 1,035 s each on 16 vCPUs (Intel Xeon)."]}